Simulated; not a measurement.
{"formula": "C12H14N2O2S2", "space_group": "P-1", "property": "effective masses", "method": {"name": "r²SCAN+rVV10 without spin–orbit coupling or phonons, as the bare bands' conductivity masses, averaged over each edge's carriers at 300 K", "program": "The DFT code and BoltzTraP2 26.3.1"}, "notes": ["A carrier's mass is the harmonic mean over directions.", "The distance to the next band is the least at one k-point, among the states within 0.1 eV of the edge.", "A density-of-states mass gives the effective density of states at 300 K, and can lie under the conductivity mass where a band isn't parabolic.", "Values are capped at 50 mₑ. A heavier mass is only rough, and the interpolation's noise can make it far too light.", "Coordinates of k are in the reciprocal axes of the conventional cell.", "The remaining notes are on the crystal's structure and ground state.", "In a crystal of molecules, the gap in r²SCAN+rVV10 was typically 35 to 45% narrower than by G₀W₀ in our tests."], "structure": {"cell": {"a": 7.213, "b": 8.005, "c": 11.016, "alpha": 93.04, "beta": 94.95, "gamma": 101.7}, "sites": [["C", "2i", 0.0034, 0.3122, 0.3751], ["C", "2i", 0.0912, 0.3966, 0.2692], ["C", "2i", 0.1145, 0.2095, 0.5603], ["C", "2i", 0.1843, 0.364, 0.9458], ["C", "2i", 0.2445, 0.537, 0.9915], ["C", "2i", 0.2418, 0.1596, 0.77], ["C", "2i", 0.2567, 0.3301, 0.8383], ["C", "2i", 0.2766, 0.1802, 0.6382], ["C", "2i", 0.3615, 0.6322, 0.9181], ["C", "2i", 0.4435, 0.9187, 0.2031], ["C", "2i", 0.4546, 0.1855, 0.6043], ["C", "2i", 0.4756, 0.7736, 0.5165], ["H", "2i", 0.0201, 0.5826, 0.7981], ["H", "2i", 0.0785, 0.6089, 0.5771], ["H", "2i", 0.0897, 0.8123, 0.6522], ["H", "2i", 0.0909, 0.2674, 0.9898], ["H", "2i", 0.0994, 0.0832, 0.7766], ["H", "2i", 0.1833, 0.5202, 0.2995], ["H", "2i", 0.1757, 0.3164, 0.2256], ["H", "2i", 0.2019, 0.5903, 0.0743], ["H", "2i", 0.2743, 0.8465, 0.3377], ["H", "2i", 0.3551, 0.0273, 0.9122], ["H", "2i", 0.3504, 0.8269, 0.5287], ["H", "2i", 0.4304, 0.7656, 0.9305], ["H", "2i", 0.4343, 0.6346, 0.5201], ["H", "2i", 0.4147, 0.1807, 0.4085], ["O", "2i", 0.0501, 0.8291, 0.4137], ["O", "2i", 0.1595, 0.2864, 0.4591], ["N", "2i", 0.3792, 0.0664, 0.827], ["N", "2i", 0.4072, 0.8495, 0.3116], ["S", "2i", 0.2713, 0.988, 0.1194], ["S", "2i", 0.3983, 0.5123, 0.793]], "relaxed_in": "r²SCAN+rVV10", "starting_structure": "a measured one from the Crystallography Open Database"}, "values": {"electron_mass_mₑ": 13, "electron_masses_by_direction_mₑ": {"at 6° from [111]": 5.4, "at 5° from [1−10]": 37, "at 7° from [11−1]": "over 50"}, "electron_density_of_states_mass_mₑ": 12, "effective_density_of_conduction_states_at_300_K_per_cm3": 1e+21, "conduction_bottom_at": "near k = (0.12, −0.23, 0.06)", "distance_to_the_next_conduction_band_eV": 0.0, "hole_mass_mₑ": 6.9, "hole_masses_by_direction_mₑ": {"at 16° from b": 3.8, "at 16° from the normal to the bc plane": 6.9, "at 3° from the normal to the ab plane": 47}, "hole_density_of_states_mass_mₑ": 8.1, "effective_density_of_valence_states_at_300_K_per_cm3": 5.8e+20, "valence_top_at": "zone-boundary point k = (0, 0.5, −0.5)", "distance_to_the_next_valence_band_eV": 0.0}, "ground_state": {"method": "r²SCAN+rVV10", "program": "dft", "energy_above_hull_meV_per_atom": 181, "magnetic_order": "none"}, "notes_on_the_results": {"notes": ["Electrons, whose edge lies at a point near k = (0.12, −0.23, 0.06): 5.41 mₑ at 6° from [111], 36.6 at 5° from [1−10] and 66 at 7° from [11−1], with a harmonic mean of 13.2. Their density-of-states mass, with all bands and valleys, is 11.7 mₑ. At the edge's own wavevector, the next band lies 0.14 eV higher. Among the states within 0.1 eV of the edge, that vertical distance falls to zero.", "The remaining notes are on the crystal's structure and ground state.", "Its volume ends 7% smaller than in the measured structure from which it began. The calculation leaves out thermal and zero-point expansion.", "Another structure of this formula, in space group P-1 too, made of separate C₆H₇ONS molecules, lies 29 meV per atom below the crystal."], "on_the_method": {"known_error": "We have no test on crystals of molecules or on bands as narrow as its electrons' and holes', whose masses depend strongly on the functional, and whose real carriers often hop as small polarons."}}, "run_times": {"this_property": ["r²SCAN+rVV10 single point with band energies, 6 runs (64 atoms, 18 k-points): from 15 s (bands at 2 k-points) to 70 s (bands at 320 k-points) on 16 vCPUs, summing to 4.2 min.", "BoltzTraP2, band interpolation and Boltzmann transport (64 atoms, 8 bands, 405 irreducible k-points): 4 s on 4 vCPUs (AMD EPYC).", "Together these used 67 vCPU-minutes."]}}